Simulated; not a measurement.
{"formula": "K3WO(SH)S3", "space_group": "Pmn2_1", "property": "electronic permittivity and Born charges", "method": {"name": "HSE06 perturbation theory, with the ions held, on the structure from r²SCAN+rVV10", "program": "dft", "known_error": "In our tests of HSE06 on 19 crystals without moments, the electronic permittivity was typically 2% from the measured one, and at worst 35% too low, but no tested crystal was molecular or hydrogen-bonded."}, "notes": ["The indices and the reflectance, at normal incidence, hold well below the gap and above the vibrations, and the polarisability is by Clausius and Mossotti's relation. A single permittivity is a mean over directions, and the single index and the reflectance follow from the mean electronic permittivity. The principal indices are listed lowest first, and the birefringence is their spread.", "Tensors have x along a and y in the plane of a and b, and a Born tensor is that of the atom at its site's listed position, with a row for each direction of the field. An element's sites are numbered in the structure's order.", "The structure's stability wasn't tested in HSE06.", "The values leave out spin–orbit coupling.", "The remaining notes are on the crystal's structure and ground state.", "The gap in r²SCAN+rVV10 is typically 20 to 30% too narrow, by our tests."], "structure": {"cell": {"a": 9.514, "b": 6.338, "c": 8.037}, "sites": [["K", "2a", 0, -0.0006, 0], ["K", "4b", 0.2285, 0.6079, 0.2557], ["W", "2a", 0, 0.9968, 0.51], ["O", "2a", 0, 0.8681, 0.3176], ["H", "2a", 0, 0.5911, 0.8243], ["S", "2a", 0, 0.3424, 0.4767], ["S", "2a", 0, 0.4964, 0.9744], ["S", "4b", 0.1888, 0.8999, 0.6507]], "relaxed_in": "r²SCAN+rVV10", "starting_structure": "a calculated one from the Materials Project"}, "values": {"electronic_permittivity": 3.3, "refractive_index": 1.82, "principal_refractive_indices": [1.747, 1.849, 1.853], "birefringence": 0.106, "reflectance_below_the_gap": 0.084, "electronic_polarisability_Å3_per_formula_unit": 25.1, "electronic_permittivity_tensor": [[3.43, 0, 0], [0, 3.42, 0], [0, 0, 3.05]], "born_charges_e": [{"site": "K1", "mean": 1.22, "tensor": [[1.21, 0, 0], [0, 1.07, -0.04], [0, -0.05, 1.39]]}, {"site": "K2", "mean": 1.23, "tensor": [[1.25, -0.05, -0.15], [0.16, 1.28, -0.11], [-0.14, 0.05, 1.14]]}, {"site": "W", "mean": 2.9, "tensor": [[2.99, 0, 0], [0, 3.07, 0], [0, -0.19, 2.63]]}, {"site": "O", "mean": -1.54, "tensor": [[-0.82, 0, 0], [0, -1.23, -1.09], [0, -0.94, -2.58]]}, {"site": "H", "mean": 0.05, "tensor": [[-0.04, 0, 0], [0, 0.2, 0.03], [0, -0.06, 0]]}, {"site": "S1", "mean": -1.33, "tensor": [[-0.61, 0, 0], [0, -2.68, 0.32], [0, 0.57, -0.7]]}, {"site": "S2", "mean": -1.17, "tensor": [[-1.17, 0, 0], [0, -1.3, -0.04], [0, -0.07, -1.04]]}, {"site": "S3", "mean": -1.29, "tensor": [[-2.03, 0.48, -0.77], [0.59, -0.84, 0.27], [-0.63, 0.22, -0.99]]}]}, "ground_state": {"method": "r²SCAN+rVV10", "program": "dft", "energy_above_hull_meV_per_atom": 0, "magnetic_order": "none"}, "run_times": {"this_property": ["HSE06 single point (20 atoms, 12 k-points): 16 s on 16 vCPUs (AMD EPYC).", "HSE06 DFPT permittivity and Born charges with their ground state (20 atoms, 12 k-points, further k-points of its own for the field's response): 1.9 min on 32 vCPUs (Intel Xeon).", "Together these used 65 vCPU-minutes."]}}